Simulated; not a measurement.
{"formula": "MnCo5", "space_group": "Cmmm", "property": "electric field gradients and quadrupole couplings", "method": {"name": "r²SCAN", "program": "dft", "known_error": "In our tests on 74 crystals, none a known magnet or with a U, 83 quadrupole couplings lay typically 10% from the measured ones, but small ones can be far off, and in four salts with nearly degenerate d orbitals Fe's Mössbauer splittings were mostly 1.6 to 3 times too large."}, "notes": ["The gradients are for atoms at rest. Vzz is the tensor's principal value of largest size. A coupling is the size of eQVzz/h, for the isotope's tabulated quadrupole moment Q (Stone, IAEA, INDC(NDS)-0833, 2021). A site's number counts its element's sites in the structure's order.", "The gradients are those of the magnetic state, whose order, uneven filling of the orbitals or slight distortion can give a site a gradient or an asymmetry that the structure's symmetry forbids. Where it makes a site's atoms differ, the largest is given. An NQR line leaves out the hyperfine field of that order, which would split it.", "The remaining notes are on the crystal's structure and ground state.", "r²SCAN puts the magnetic metals Cr, Fe and Co too low in energy beside many of their compounds, so one that has been made can seem unstable, most of all where that element is among its competing phases.", "r²SCAN can give a metal moments that are too large, or that the real one lacks, and can choose the wrong order."], "caution": "Some of these results are doubtful; see the notes after them.", "structure": {"cell": {"a": 3.591, "b": 10.524, "c": 3.594}, "sites": [["Mn", "2a", 0, 0, 0], ["Co", "2c", 0.5, 0, 0.5], ["Co", "4i", 0, 0.3265, 0], ["Co", "4j", 0, 0.1716, 0.5]], "relaxed_in": "r²SCAN", "starting_structure": "a calculated one from the Alexandria database"}, "values": {"sites": {"Mn": {"Vzz_1e21_V_per_m2": 0.13, "asymmetry": 0.64, "isotope": "55Mn", "quadrupole_coupling_size_MHz": 1.05, "highest_NQR_line_MHz": 0.295}, "Co1": {"Vzz_1e21_V_per_m2": 5.66, "asymmetry": 0.06, "Vzz_axis": "along b", "isotope": "59Co", "quadrupole_coupling_size_MHz": 57.5, "highest_NQR_line_MHz": 12.3}, "Co2": {"Vzz_1e21_V_per_m2": 2.33, "asymmetry": 0.37, "Vzz_axis": "along c", "isotope": "59Co", "quadrupole_coupling_size_MHz": 23.7, "highest_NQR_line_MHz": 5.0}, "Co3": {"Vzz_1e21_V_per_m2": 1.69, "asymmetry": 0.6, "Vzz_axis": "along a", "isotope": "59Co", "quadrupole_coupling_size_MHz": 17.1, "highest_NQR_line_MHz": 3.53}}}, "ground_state": {"method": "r²SCAN", "program": "dft", "energy_above_hull_meV_per_atom": 76, "magnetic_order": "ferromagnetic"}, "notes_on_the_results": {"notes": ["By Löwdin's projections, Co1's d orbitals hold 7.74 electrons, and dxy + dx²−y² − (dxz + dyz)/2 − dz² is +0.21, with z along the axis of Vzz; Co2's d orbitals hold 7.77 electrons, and dxy + dx²−y² − (dxz + dyz)/2 − dz² is +0.08, with z along the axis of Vzz; Co3's d orbitals hold 7.78 electrons, and dxy + dx²−y² − (dxz + dyz)/2 − dz² is +0.06, with z along the axis of Vzz. These counts move charge from anions to cations, so they compare only between sites with like neighbours, and to about 0.03 electron. A positive imbalance makes Vzz more positive, but uneven p orbitals, which aren't counted, often outweigh it.", "At Mn, a coarser mesh of k-points may change the gradient by up to a quarter, or by 0.04 × 10²¹ V/m² where it is small."]}, "run_times": {"this_property": ["r²SCAN single point with electric field gradients, 2 runs (6 atoms, spin-polarised): 49 s (2,592 k-points) and 1.9 min (5,760 k-points) on 16 vCPUs (AMD EPYC).", "r²SCAN single point (6 atoms, 1,344 k-points, spin-polarised): 2.2 min on 4 vCPUs (AMD EPYC).", "Together these used 52 vCPU-minutes."]}}